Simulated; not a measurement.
{"formula": "La2Fe9Al", "space_group": "Cmmm", "property": "Bader charges", "method": {"name": "r²SCAN, with Bader's analysis of the density", "program": "our DFT code", "known_error": "In our tests on over 100 crystals, our DFT code's and VASP's mean charges of an element differed by 0.01 e in the median, and by about 0.3 e at most, in perchlorates, where our DFT code's match a calculation with all the electrons."}, "notes": ["Sites are numbered by element in the order of the structure's list, and are given only where an element's atoms differ by 0.05 e or more.", "A Bader charge is not an oxidation state: in a salt it's usually smaller, and in an alloy it also counts how the atoms share the space.", "Our own script averages the atoms' charges, and gives any maximum of the density on a bond between two like atoms of a non-metal or metalloid to those atoms.", "Electrons between the atoms, as in an electride, count as an atom's unless the density has a maximum there.", "The remaining notes are on the crystal's structure and ground state.", "r²SCAN puts the magnetic metals Cr, Fe and Co too low in energy beside many of their compounds, so one that has been made can seem unstable, most of all where that element is among its competing phases.", "r²SCAN can give a metal moments that are too large, or that the real one lacks, and can choose the wrong order."], "structure": {"cell": {"a": 5.184, "b": 9.181, "c": 8.042}, "sites": [["La", "4k", 0, 0, 0.2387], ["Fe", "2b", 0.5, 0, 0], ["Fe", "4e", 0.25, 0.25, 0], ["Fe", "4f", 0.25, 0.25, 0.5], ["Fe", "8n", 0, 0.3284, 0.247], ["Al", "2c", 0.5, 0, 0.5]], "relaxed_in": "r²SCAN", "starting_structure": "a guess, made by putting other elements into another crystal's structure, and relaxing or resizing it with learned potentials"}, "values": {"mean_charges_e": {"La": 1.33, "Fe": -0.37, "Al": 0.71}, "charges_of_unlike_sites_e": {"Fe1": -0.26, "Fe2": -0.27, "Fe3": -0.43, "Fe4": -0.43}, "mean_basin_volumes_Å3": {"La": 20.6, "Fe": 15.3, "Al": 12.7}}, "ground_state": {"method": "r²SCAN", "program": "our DFT code", "energy_above_hull_meV_per_atom": 135, "magnetic_order": "ferromagnetic"}, "run_times": {"this_property": ["Our DFT code, r²SCAN single point with Bader charges (12 atoms, 480 k-points, spin-polarised): 57 s on 16 vCPUs (Intel Xeon)."]}}